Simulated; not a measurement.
{"formula": "Ba2ZnGa3Sn4", "space_group": "P-4m2", "property": "Bader charges", "method": {"name": "r²SCAN, with Bader's analysis of the density", "program": "our DFT code", "known_error": "In our tests on over 100 crystals, our DFT code's and VASP's mean charges of an element differed by 0.01 e in the median, and by about 0.3 e at most, in perchlorates, where our DFT code's match a calculation with all the electrons."}, "notes": ["Sites are numbered by element in the order of the structure's list, and are given only where an element's atoms differ by 0.05 e or more.", "A Bader charge is not an oxidation state: in a salt it's usually smaller, and in an alloy it also counts how the atoms share the space.", "Our own script averages the atoms' charges, and gives any maximum of the density on a bond between two like atoms of a non-metal or metalloid to those atoms.", "Electrons between the atoms, as in an electride, count as an atom's unless the density has a maximum there.", "The values leave out spin–orbit coupling.", "The remaining notes are on the crystal's structure and ground state.", "r²SCAN puts grey tin, the reference for Sn, about 0.1 eV per atom too far below white tin, the metal (against the real difference in Mehl et al., arXiv:2010.07168). So a metal's formation energy can be about 0.1 eV too high for each Sn atom, as our fit to measured intermetallics also finds, with a wide scatter. That changes its energy above the hull only where elemental Sn is a competing phase."], "values": {"mean_charges_e": {"Ba": 1.29, "Zn": -0.11, "Ga": -0.23, "Sn": -0.44}, "charges_of_unlike_sites_e": {"Sn1": -0.35, "Sn2": -0.35, "Sn3": -0.54}, "mean_basin_volumes_Å3": {"Ba": 28.3, "Zn": 20.6, "Ga": 22.6, "Sn": 30.9}}, "structure": {"cell": {"a": 5.027, "c": 10.639}, "sites": [["Ba", "2g", 0, 0.5, 0.2412], ["Zn", "1a", 0, 0, 0], ["Ga", "1b", 0.5, 0.5, 0], ["Ga", "2g", 0, 0.5, 0.6228], ["Sn", "1c", 0.5, 0.5, 0.5], ["Sn", "1d", 0, 0, 0.5], ["Sn", "2g", 0, 0.5, 0.8775]], "relaxed_in": "r²SCAN", "starting_structure": "a calculated one from the Alexandria database"}, "ground_state": {"method": "r²SCAN", "program": "our DFT code", "energy_above_hull_meV_per_atom": 29, "magnetic_order": "none"}, "run_times": {"this_property": ["Our DFT code, r²SCAN single point with Bader charges (10 atoms, 384 k-points): 52 s on 4 vCPUs (AMD EPYC)."]}}